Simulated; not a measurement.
{"material": "amorphous Al₀.₈Zn₀.₂O₁.₄ on GaN", "family": "amorphous insulators on GaN and silicon carbide", "design": {"channel": "GaN", "host": "Al", "guest": "Zn", "share": 0.2, "nitrogen": 0}, "what": "one cell of amorphous Al₀.₈Zn₀.₂O₁.₄", "formula": "Al44Zn11O77", "method": "Quenched from the melt with the learned potential PET-MAD, which also gave the vibrations, and relaxed with its cell in r²SCAN (our DFT code). The gap with vibrations is from one snapshot, so its difference from the gap at rest is noisy. A gap is at Γ. It passes over one filled level for every 20 anions, and up to as many empty ones that are spread over fewer than ten atoms. Our DFT code is version 0.2.0, and VASP is version 6.6.1, in our patched build r10. PET-MAD gives forces in two ways, as the gradient of its energy and by a quicker direct prediction, which needn't agree with it. This cell was quenched with the gradient, and the glasses in the method's own check against measurements with the direct forces. The optical permittivity is from r²SCAN in VASP.", "check_against_measurements": {"summary": "Barriers for holes were compared with 18 photoemission values from three groups, mostly of simple oxides on GaN. A change of insulator within one group's values was 0.63 eV off, against 1.03 eV for predicting no change, but among the metal oxides alone it was hardly better than predicting no change. Barriers for electrons failed the same check (1.6 eV off, no better than no change), and oxynitrides, the interface's own dipole and the other properties are unchecked.", "properties": {"barrier for holes": {"bar": "missed, with an error in a change of 0.63 eV, where 0.5 was allowed and predicting no change gives 1.03", "least_change_taken_as_resolved": "0.65 eV"}}, "failed": {"barrier for electrons": "an error in a change of 1.63 eV, against a bar of 0.50 and 1.60 for predicting no change"}}, "known_limit": "Against 12 measured cases on GaN and SiC, ten of this method's conduction edges were within about 0.8 eV, as often high as low. MgO's was about 3 eV too low, and that of an oxide of Al and Ti 1.5 eV too high. So a change in the barrier for electrons between insulators was no better than predicting none.", "caveats": ["By our own rule, a cell is partly crystallised if its cations' strongest Bragg peak is over half a perfect crystal's. Glassy ones have 0.15 to 0.4 of it, and some lie between.", "The hybrid's gaps of these glasses can miss those of real films by about 2 eV either way. Silica's is 9.9 eV against a measured 8.9 (Afanas'ev and Stesmans, 2000), and MgO's barriers on GaN are 2.3 eV for holes and 0.1 for electrons, against a measured 1.2 and 2.8 (Supardan and colleagues, 2019)."], "quench_ps": 14.4, "partly_crystallised": false, "density_g_cm3": 3.333, "optical_permittivity_zz": 2.822, "gap_ev": {"r2scan": 3.7, "hse06": 4.859, "dielectric_dependent_pbe0": 6.65, "dielectric_dependent_pbe0_with_vibrations": 6.393}, "cations": {"Al": {"anions_around": 4.295, "median_bond_angstrom": 1.788}, "Zn": {"anions_around": 4.091, "median_bond_angstrom": 2.028}}, "largest_force_left_ev_angstrom": 0.018, "structure_from_learned_potential": {"lattice_angstrom": [[11.633, 0.0, 0.0], [0.0, 11.633, 0.0], [0.0, 0.0, 11.633]], "sites_fractional": [["Al", 0.7545, 0.2269, 0.1671], ["Al", 0.6754, 0.7744, 0.8651], ["Al", 0.5088, 0.0558, 0.677], ["O", 0.1901, 0.1566, 0.2668], ["O", 0.632, 0.7055, 0.2397], ["Al", 0.1815, 0.8524, 0.8984], ["Al", 0.8457, 0.7359, 0.7001], ["Al", 0.2265, 0.806, 0.368], ["Zn", 0.9966, 0.1563, 0.2541], ["O", 0.2451, 0.0408, 0.492], ["O", 0.011, 0.5635, 0.9068], ["Al", 0.2106, 0.483, 0.6398], ["O", 0.442, 0.3211, 0.0224], ["O", 0.7385, 0.9186, 0.9228], ["O", 0.2438, 0.1901, 0.9452], ["O", 0.6386, 0.0412, 0.7604], ["O", 0.4265, 0.3201, 0.3753], ["O", 0.8744, 0.9514, 0.4492], ["Al", 0.5775, 0.5775, 0.4918], ["O", 0.8419, 0.6163, 0.6013], ["Al", 0.3435, 0.6606, 0.5812], ["O", 0.6281, 0.2328, 0.4449], ["Zn", 0.7169, 0.7906, 0.3623], ["O", 0.2241, 0.1946, 0.697], ["O", 0.7928, 0.5486, 0.23], ["Al", 0.1657, 0.5701, 0.3723], ["O", 0.6054, 0.2191, 0.1823], ["O", 0.6193, 0.7243, 0.4835], ["O", 0.8837, 0.7123, 0.1091], ["Zn", 0.1049, 0.4907, 0.0374], ["O", 0.2241, 0.6828, 0.2772], ["O", 0.6468, 0.2665, 0.708], ["O", 0.0256, 0.1865, 0.0875], ["Al", 0.3498, 0.0849, 0.9089], ["O", 0.0166, 0.065, 0.6089], ["O", 0.6139, 0.4037, 0.9052], ["Al", 0.9634, 0.8656, 0.3695], ["Al", 0.0761, 0.9218, 0.1075], ["O", 0.0172, 0.572, 0.3662], ["O", 0.224, 0.3172, 0.1187], ["Al", 0.2929, 0.9193, 0.5772], ["Al", 0.8389, 0.4404, 0.1272], ["O", 0.3116, 0.7939, 0.4966], ["O", 0.2707, 0.9185, 0.2802], ["Zn", 0.1445, 0.2914, 0.8066], ["Al", 0.4944, 0.7221, 0.9995], ["O", 0.1745, 0.9375, 0.6678], ["O", 0.5979, 0.9567, 0.5748], ["O", 0.8815, 0.7388, 0.3461], ["Al", 0.6456, 0.5593, 0.2461], ["Al", 0.5809, 0.8072, 0.6032], ["Al", 0.9775, 0.4506, 0.8097], ["O", 0.386, 0.7793, 0.093], ["Al", 0.898, 0.641, 0.9725], ["Zn", 0.2891, 0.5815, 0.8838], ["Al", 0.9249, 0.6185, 0.2455], ["O", 0.2393, 0.5789, 0.0525], ["Al", 0.7351, 0.9811, 0.6574], ["O", 0.2018, 0.5896, 0.5244], ["O", 0.9816, 0.4987, 0.1469], ["Al", 0.7722, 0.4858, 0.6294], ["O", 0.4404, 0.361, 0.7675], ["O", 0.6139, 0.1759, 0.9466], ["Al", 0.9081, 0.0855, 0.5047], ["O", 0.2681, 0.7458, 0.8325], ["O", 0.0828, 0.4377, 0.7006], ["Al", 0.4844, 0.1866, 0.4354], ["O", 0.0461, 0.9048, 0.8472], ["O", 0.4226, 0.0926, 0.3408], ["Al", 0.8947, 0.9476, 0.8916], ["Al", 0.7028, 0.0656, 0.8932], ["O", 0.8199, 0.3033, 0.0507], ["Al", 0.721, 0.5039, 0.8726], ["Al", 0.1625, 0.086, 0.615], ["O", 0.3995, 0.9466, 0.6799], ["O", 0.3219, 0.5652, 0.7063], ["O", 0.6221, 0.5087, 0.6166], ["Zn", 0.6005, 0.3404, 0.3101], ["O", 0.1883, 0.0172, 0.0832], ["O", 0.852, 0.1055, 0.9103], ["O", 0.5817, 0.4667, 0.1503], ["O", 0.4252, 0.5647, 0.4893], ["Al", 0.3905, 0.8334, 0.7906], ["O", 0.7989, 0.5261, 0.9987], ["O", 0.2463, 0.448, 0.3515], ["O", 0.0904, 0.8139, 0.4248], ["O", 0.8355, 0.1086, 0.1949], ["O", 0.616, 0.4947, 0.3761], ["O", 0.5133, 0.8126, 0.8755], ["Zn", 0.2762, 0.3067, 0.2738], ["Al", 0.5224, 0.4543, 0.0165], ["O", 0.455, 0.7396, 0.6618], ["O", 0.9412, 0.9384, 0.0388], ["Al", 0.2801, 0.0572, 0.3422], ["Al", 0.3661, 0.2612, 0.6767], ["Al", 0.1751, 0.1684, 0.0973], ["O", 0.642, 0.6195, 0.8175], ["O", 0.8044, 0.3623, 0.5478], ["O", 0.3053, 0.9445, 0.8857], ["Al", 0.5195, 0.1906, 0.0649], ["Al", 0.8613, 0.968, 0.1648], ["O", 0.9951, 0.3133, 0.8781], ["O", 0.4474, 0.1663, 0.5825], ["O", 0.8685, 0.9476, 0.7341], ["O", 0.1515, 0.8021, 0.0496], ["O", 0.7489, 0.886, 0.2088], ["Zn", 0.8629, 0.3295, 0.4018], ["O", 0.8281, 0.4611, 0.7713], ["Zn", 0.9739, 0.6732, 0.5019], ["Zn", 0.5058, 0.5237, 0.7461], ["O", 0.4537, 0.5782, 0.9631], ["Al", 0.3586, 0.4315, 0.4524], ["Al", 0.2538, 0.7058, 0.1231], ["O", 0.7935, 0.3403, 0.2577], ["O", 0.4381, 0.1469, 0.7981], ["Al", 0.2951, 0.3301, 0.988], ["O", 0.4219, 0.0772, 0.0477], ["O", 0.9557, 0.1924, 0.4082], ["Al", 0.732, 0.7566, 0.1354], ["O", 0.2242, 0.419, 0.8937], ["Al", 0.5593, 0.2768, 0.8262], ["Al", 0.7061, 0.2448, 0.5763], ["Al", 0.9251, 0.2223, 0.9768], ["O", 0.6466, 0.73, 0.0169], ["O", 0.2997, 0.3704, 0.5788], ["Al", 0.0189, 0.9187, 0.6895], ["O", 0.7044, 0.8094, 0.6984], ["O", 0.783, 0.113, 0.5842], ["O", 0.999, 0.9416, 0.2407], ["O", 0.8408, 0.7266, 0.8566], ["O", 0.9769, 0.7814, 0.6371], ["Zn", 0.3443, 0.9435, 0.1202]]}, "structure_after_r2scan": {"lattice_angstrom": [[11.576, -0.0, -0.098], [-0.0, 11.722, 0.119], [-0.098, 0.119, 11.525]], "sites_fractional": [["Al", 0.7538, 0.229, 0.1661], ["Al", 0.6759, 0.7729, 0.8656], ["Al", 0.504, 0.0541, 0.6766], ["O", 0.1983, 0.1595, 0.2596], ["O", 0.6321, 0.7048, 0.2398], ["Al", 0.1807, 0.8523, 0.8974], ["Al", 0.8437, 0.7334, 0.7006], ["Al", 0.2253, 0.807, 0.3654], ["Zn", 0.9919, 0.1571, 0.2505], ["O", 0.2453, 0.0407, 0.4886], ["O", 0.0151, 0.5583, 0.9144], ["Al", 0.2138, 0.4828, 0.6448], ["O", 0.4405, 0.3193, 0.0264], ["O", 0.7379, 0.918, 0.921], ["O", 0.2452, 0.1894, 0.9465], ["O", 0.6365, 0.0431, 0.7577], ["O", 0.4233, 0.3222, 0.3738], ["O", 0.8721, 0.9521, 0.4463], ["Al", 0.5778, 0.5788, 0.4934], ["O", 0.8399, 0.6161, 0.6026], ["Al", 0.3447, 0.6601, 0.5803], ["O", 0.6281, 0.24, 0.4457], ["Zn", 0.7139, 0.7926, 0.3621], ["O", 0.222, 0.1928, 0.6935], ["O", 0.7932, 0.5483, 0.2319], ["Al", 0.1645, 0.5716, 0.375], ["O", 0.6054, 0.2212, 0.1833], ["O", 0.6172, 0.7256, 0.4839], ["O", 0.8892, 0.7104, 0.112], ["Zn", 0.1087, 0.4802, 0.0525], ["O", 0.2215, 0.684, 0.2773], ["O", 0.6601, 0.2702, 0.7132], ["O", 0.0235, 0.184, 0.0861], ["Al", 0.348, 0.0825, 0.9088], ["O", 0.0153, 0.0643, 0.6056], ["O", 0.6166, 0.4042, 0.9115], ["Al", 0.9611, 0.866, 0.3693], ["Al", 0.0762, 0.9224, 0.107], ["O", 0.0156, 0.573, 0.3731], ["O", 0.2133, 0.3256, 0.1095], ["Al", 0.2899, 0.917, 0.5748], ["Al", 0.8415, 0.4397, 0.1315], ["O", 0.311, 0.7936, 0.4955], ["O", 0.2739, 0.9199, 0.2794], ["Zn", 0.1418, 0.2901, 0.7982], ["Al", 0.496, 0.7189, 0.002], ["O", 0.1724, 0.9358, 0.6649], ["O", 0.5946, 0.9568, 0.5728], ["O", 0.8796, 0.7392, 0.3479], ["Al", 0.6464, 0.56, 0.2491], ["Al", 0.5788, 0.8081, 0.6022], ["Al", 0.9805, 0.4519, 0.8127], ["O", 0.3865, 0.7753, 0.0934], ["Al", 0.9032, 0.6392, 0.9756], ["Zn", 0.2855, 0.5819, 0.8852], ["Al", 0.9252, 0.6182, 0.2496], ["O", 0.2383, 0.5775, 0.0535], ["Al", 0.7319, 0.9835, 0.6548], ["O", 0.2042, 0.5896, 0.5263], ["O", 0.9838, 0.4968, 0.1568], ["Al", 0.7732, 0.4844, 0.6315], ["O", 0.4467, 0.3564, 0.7674], ["O", 0.6132, 0.1745, 0.9468], ["Al", 0.9051, 0.0854, 0.5002], ["O", 0.2649, 0.7459, 0.8316], ["O", 0.0807, 0.4418, 0.6988], ["Al", 0.4858, 0.1899, 0.4344], ["O", 0.0451, 0.9067, 0.8458], ["O", 0.4279, 0.094, 0.3407], ["Al", 0.8937, 0.9492, 0.8888], ["Al", 0.701, 0.0647, 0.8923], ["O", 0.821, 0.3056, 0.049], ["Al", 0.7223, 0.5056, 0.876], ["Al", 0.1621, 0.0844, 0.6111], ["O", 0.3975, 0.944, 0.679], ["O", 0.3272, 0.5654, 0.7085], ["O", 0.6225, 0.5078, 0.6199], ["Zn", 0.5956, 0.3454, 0.3065], ["O", 0.1872, 0.0178, 0.0811], ["O", 0.85, 0.1063, 0.9077], ["O", 0.5795, 0.4654, 0.1568], ["O", 0.425, 0.5651, 0.4878], ["Al", 0.389, 0.8315, 0.791], ["O", 0.8014, 0.5275, 0.0028], ["O", 0.2433, 0.4502, 0.3507], ["O", 0.0902, 0.8146, 0.4239], ["O", 0.8304, 0.1073, 0.1906], ["O", 0.6192, 0.4956, 0.381], ["O", 0.5133, 0.8105, 0.8767], ["Zn", 0.2705, 0.3135, 0.2689], ["Al", 0.5216, 0.4518, 0.0199], ["O", 0.4546, 0.7395, 0.6622], ["O", 0.9404, 0.9385, 0.0369], ["Al", 0.2855, 0.0577, 0.3388], ["Al", 0.3677, 0.2576, 0.6798], ["Al", 0.1739, 0.1683, 0.0948], ["O", 0.6415, 0.6197, 0.8194], ["O", 0.809, 0.364, 0.5499], ["O", 0.3052, 0.9424, 0.8872], ["Al", 0.5188, 0.1879, 0.0662], ["Al", 0.8596, 0.9692, 0.1608], ["O", 0.997, 0.312, 0.8763], ["O", 0.4484, 0.1684, 0.5818], ["O", 0.8664, 0.9506, 0.7313], ["O", 0.151, 0.8027, 0.0503], ["O", 0.7496, 0.8842, 0.2057], ["Zn", 0.8666, 0.3337, 0.4037], ["O", 0.8293, 0.4628, 0.776], ["Zn", 0.9722, 0.6733, 0.5053], ["Zn", 0.5041, 0.5246, 0.7482], ["O", 0.4542, 0.5767, 0.966], ["Al", 0.3579, 0.4319, 0.4529], ["Al", 0.2532, 0.7033, 0.1225], ["O", 0.7987, 0.3393, 0.2562], ["O", 0.4329, 0.142, 0.7954], ["Al", 0.2947, 0.3295, 0.9823], ["O", 0.4237, 0.0736, 0.0481], ["O", 0.9553, 0.1928, 0.4042], ["Al", 0.7364, 0.7537, 0.1371], ["O", 0.2316, 0.4172, 0.8799], ["Al", 0.5691, 0.2809, 0.8272], ["Al", 0.7094, 0.2478, 0.5776], ["Al", 0.9221, 0.2229, 0.9739], ["O", 0.6494, 0.7271, 0.018], ["O", 0.3011, 0.3719, 0.5822], ["Al", 0.0158, 0.9194, 0.6871], ["O", 0.7034, 0.8092, 0.6992], ["O", 0.781, 0.1138, 0.5794], ["O", 0.9984, 0.9435, 0.24], ["O", 0.8427, 0.7246, 0.858], ["O", 0.9732, 0.7829, 0.6372], ["Zn", 0.3451, 0.9391, 0.1179]]}, "run_times": ["r²SCAN and HSE06 on the channel's crystal in our DFT code (4 atoms): 11 s on 16 vCPUs (Intel Xeon).", "melt and quench of the insulator on the channel with PET-MAD, 10 runs (309 atoms): 706 to 2,311 s each on 16 vCPUs (AMD EPYC, Intel Xeon).", "r²SCAN relaxation of the stack in our DFT code, 10 runs (399 atoms): 346 to 827 s each on 16 vCPUs (AMD EPYC, Intel Xeon).", "melt, quench and vibrations of the glass with PET-MAD, on its energy's gradient, 6 runs (132 atoms): 2,473 to 5,121 s each on 4 vCPUs (AMD EPYC, Intel Xeon).", "r²SCAN relaxation of the glass in our DFT code, 6 runs (132 atoms): 145 to 935 s each on 16 vCPUs (AMD EPYC, Intel Xeon).", "levels of the glass in our DFT code, once with HSE06 and twice with dielectric-dependent PBE0, 6 runs (132 atoms): 199 to 347 s each on 16 vCPUs (AMD EPYC, Intel Xeon)."]}